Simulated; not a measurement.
{"title": "The resistivity that dilute Pt adds to Ag", "method": "Plane-wave PAW DFT in our DFT code, at 570 eV with a Fermi–Dirac smearing of 0.1 eV. In a small cell of 64 sites, r²SCAN relaxed each defect from one or more shaken starts with no symmetry, and the lowest end was searched for lower electronic and magnetic states in each functional but LAK, which is run without spin, and only where r²SCAN finds no moment. A moment that gains under 0.01 eV is dropped. That form, and up to two within 0.2 eV of it, were then relaxed with their symmetry held in a large cell of 216 sites at the crystal's own lattice, which chose between them. The resistivity is that of a lone defect in the infinite metal, to all orders in the large cell's self-consistent potential (on 4×4×4 k-points), and is averaged over its equivalent sites and orientations. One at.% is one defect for each 100 of the crystal's atoms. PBEsol, RPBE and LAK take the same structure, scaled to their own volume of the crystal. It's the cold, dilute limit, with no phonons, clusters or Kondo effect, and with no spin–orbit coupling unless that is named.", "our tests": "In our r²SCAN tests on about ten symmetric defects in six good metals, a denser mesh or a smearing of 0.04 eV changed the resistivity by at most 2%, and a cell of half the size by at most 4% (or 5% for one very weak scatterer). On 28 impurities' places, about twice as many fresh starts of the same kinds found nothing lower by more than about 0.01 eV, but other kinds of start often did. The functionals' spread is no bound on the error. Where H, B, C, N, O, F, P, S, Cl or Ar stands for a host atom, it was also searched from farther off that site. That found a lower form or pair at about one site in five, as their records say. Other guests had that search only in a few roomy hosts. About 600 of the searched sites also had a wider search in VASP, which led to a still lower form or pair at about 4% of them, so some of the rest probably have one too.", "lab check": "This method passed its lab check on elemental metals. The main method differed from the measured residual resistivities of 67 solutes and vacancies, in 12 elemental metals, by 30% on average, where our limit for passing is 35%. The 6 vacancies were off by a factor of 1.6 on average (5 too high), and the 12 solutes in cobalt by a factor of 1.6 on average (11 too low). The worst was a magnetic solute, too low by a factor of 4.9 in r²SCAN, but within a quarter in three other functionals. The main method differed from 6 less certain values, among them Ru's only two, by a factor of 2.3 on average. We found no measurement for Rh, Ir or a compound.", "host": {"formula": "Ag", "structure": "fcc", "space group": "Fm-3m (225)", "a, b and c in r²SCAN, Å": [4.105, 4.105, 4.105]}, "defects": [{"defect": "Pt on the Ag site", "the added resistivity in the dilute limit, in µΩ·cm per at.%, as a mean over directions": {"r²SCAN": 1.05, "PBEsol": 1.09, "RPBE": 1.03, "LAK": 1.04}, "the methods' range, as % of their mean": 6, "that resistivity from the small cell, in r²SCAN": {"relaxed": 0.999, "with the host's atoms left on their sites": 1.01, "relaxed, with spin–orbit coupling": 1.22}, "the relaxed defect, in r²SCAN": {"nearest atoms' distances from it, Å (and those of their sites in the perfect crystal)": ["12 Ag at 2.88 (2.90)"], "largest move of a host atom, Å": 0.02, "swelling of the crystal at a fixed number of sites, Å³, from the stress": -3.0, "Bader charge, e": -0.53}, "search": {"starts": 1}, "doubts": ["Some of these results are doubtful; see the notes after them."], "notes_on_the_results": {"doubts": ["Spin–orbit coupling, which these values lack, raises the small cell's by 22%."]}}], "series": ["The resistivity of Pt in place of an atom in conductors for wiring", "The resistivity of foreign atoms on the Ag site of Ag"], "structures, in r²SCAN": {"crystal": {"primitive vectors, Å": [[0.0, 2.0523, 2.0523], [2.0523, 0.0, 2.0523], [2.0523, 2.0523, 0.0]], "atoms, Å": ["Ag 0 0 0"], "supercell, in primitive vectors": [[6, 0, 0], [0, 6, 0], [0, 0, 6]]}, "Pt on the Ag site": {"place in the crystal, Å": [0.0, 0.0, 0.0], "nearest atoms, from there": ["Pt 0 0 0", "Ag 2.036 2.036 0", "Ag -2.036 -2.036 0", "Ag 2.036 0 2.036", "Ag 0 -2.036 2.036", "Ag -2.036 0 -2.036", "Ag 0 2.036 -2.036", "Ag 0 2.036 2.036", "Ag -2.036 0 2.036", "Ag -2.036 2.036 0", "Ag 0 -2.036 -2.036", "Ag 2.036 0 -2.036", "Ag 2.036 -2.036 0", "Ag 0 0 4.115", "Ag 0 4.115 0", "Ag -4.115 0 0", "Ag 4.115 0 0", "Ag 0 -4.115 0", "Ag 0 0 -4.115"]}}, "run_times": ["r²SCAN relaxation of the perfect crystal in our DFT code (1 atoms): 7 s on 8 vCPUs (AMD EPYC).", "r²SCAN relaxations from several starts, without symmetry, in our DFT code (64 atoms): 1,107 s on 16 vCPUs (AMD EPYC 9755).", "r²SCAN search for lower electronic states in our DFT code (64 atoms): 696 s on 16 vCPUs (AMD EPYC 9755).", "PBEsol stresses of the perfect crystal, for its volume, in our DFT code (1 atoms): 8 s on 8 vCPUs (AMD EPYC).", "PBEsol search for lower electronic states in our DFT code (64 atoms): 224 s on 16 vCPUs (Intel Xeon 6975P-C).", "RPBE stresses of the perfect crystal, for its volume, in our DFT code (1 atoms): 8 s on 8 vCPUs (AMD EPYC).", "RPBE search for lower electronic states in our DFT code (64 atoms): 228 s on 16 vCPUs (Intel Xeon 6975P-C).", "r²SCAN relaxation in our DFT code (216 atoms): 202 s on 16 vCPUs (Intel Xeon 6975P-C).", "r²SCAN residual resistivity in our DFT code, in which at least one calculation stopped for want of memory: 664 s on 16 vCPUs (Intel Xeon 6975P-C).", "r²SCAN residual resistivity in our DFT code (216 atoms): 27 s on one H100.", "PBEsol residual resistivity in our DFT code, in which at least one calculation stopped for want of memory: 649 s on 16 vCPUs (AMD EPYC 9755).", "PBEsol residual resistivity in our DFT code (216 atoms): 26 s on one H100.", "RPBE residual resistivity in our DFT code, in which at least one calculation stopped for want of memory: 571 s on 16 vCPUs (AMD EPYC 9755).", "RPBE residual resistivity in our DFT code (216 atoms): 23 s on one H100.", "LAK stresses of the perfect crystal, for its volume, in our DFT code (1 atoms): 7 s on 8 vCPUs (AMD EPYC).", "LAK residual resistivity in our DFT code, in which at least one calculation stopped for want of memory: 387 s on 16 vCPUs (Intel Xeon 6975P-C).", "LAK residual resistivity in our DFT code (216 atoms): 29 s on one H100.", "r²SCAN residual resistivity in our DFT code, 2 runs (64 atoms): 40 to 63 s each on 16 vCPUs (AMD EPYC, AMD EPYC 9755).", "r²SCAN+SOC residual resistivity in our DFT code (64 atoms): 199 s on 16 vCPUs (AMD EPYC).", "r²SCAN single point on the perfect supercell in our DFT code, 2 runs (64 to 216 atoms): 25 to 53 s each on 16 vCPUs (AMD EPYC, Intel Xeon).", "PBEsol single point on the perfect supercell in our DFT code (216 atoms): 50 s on 16 vCPUs (AMD EPYC).", "RPBE single point on the perfect supercell in our DFT code (216 atoms): 50 s on 16 vCPUs (AMD EPYC).", "r²SCAN stresses of the perfect crystal, for its volume, in our DFT code (1 atoms): 6 s on 8 vCPUs (AMD EPYC)."]}